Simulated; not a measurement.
{"formula": "RbGdNiO3", "space_group": "Cmcm", "property": "magnetic ordering temperature, exchange couplings and magnons", "method": {"name": "r²SCAN+U (U = 2.4 eV on Ni) fit to collinear orders' energies, with a classical Monte Carlo", "program": "The DFT code and UppASD 6.0.2", "known_error": "On oxides and fluorides with a U it was mostly too low, and came within a quarter of the measured ordering temperature for 7 of 9 in our first test but only 1 of 11 in a second, where it gave 0.1 to 2 times the measured one, and it was far too high for a ferromagnetic iodide."}, "notes": ["These values belong to the calculated collinear order, which may well not be the real one, and another order would have others.", "The couplings are from the energies of collinear orders, with the relaxed crystal held. 14 runs were made, in cells of up to 24 atoms. The k-meshes have 24 to 81 points.", "The model leaves out anisotropy, which can hold a collinear order against a small gain.", "The Curie–Weiss temperature is much rougher than an ordering temperature, and can have the wrong sign where couplings compete.", "A coupling's neighbours are the number of such pairs that an atom of its first site has, on average.", "With a U the couplings and magnons may still be too strong. Classical spins order too low, which can hide that in the temperature.", "The remaining notes are on the crystal's structure and ground state.", "In our tests on oxides, the gap in r²SCAN with a U missed measured ones by 0.5 eV on average, and was about as often too wide as too narrow.", "r²SCAN+U can choose the wrong magnetic order, or give one to a crystal that really has none."], "caution": "Some of these results are doubtful; see the notes after them.", "values": {"neel_temperature_K": null, "mean_field_temperature_K": null, "curie_weiss_temperature_K": -57, "model_keeps_the_order": false, "magnon_bandwidth_meV": null, "mean_spins_with_what_they_induce_μB": {"Gd": 7.0, "Ni": 2.0}, "chief_couplings": [{"pair": "Gd–Ni", "distance_Å": 3.01, "neighbours": 4, "spins": "half opposed", "J_meV": -4.6}, {"pair": "Gd–Gd", "distance_Å": 3.53, "neighbours": 2, "spins": "opposed", "J_meV": -1.6}, {"pair": "Gd–Gd", "distance_Å": 4.66, "neighbours": 2, "spins": "parallel", "J_meV": -0.3}, {"pair": "Gd–Gd", "distance_Å": 5.84, "neighbours": 4, "spins": "opposed", "J_meV": -0.02}, {"pair": "Ni–Ni", "distance_Å": 3.53, "neighbours": 2, "spins": "opposed", "J_meV": -9.7}, {"pair": "Ni–Ni", "distance_Å": 4.87, "neighbours": 2, "spins": "opposed", "J_meV": -0.12}, {"pair": "Ni–Ni", "distance_Å": 6.02, "neighbours": 4, "spins": "parallel", "J_meV": 0.08}]}, "structure": {"cell": {"a": 3.53, "b": 12.688, "c": 9.312}, "sites": [["Rb", "4c", 0, 0.2807, 0.25], ["Gd", "4a", 0, 0, 0], ["Ni", "4c", 0, 0.5564, 0.25], ["O", "4c", 0, 0.9712, 0.25], ["O", "8f", 0, 0.3907, 0.5575]], "relaxed_in": "r²SCAN+U (U = 2.4 eV on Ni)", "starting_structure": "a calculated one from the Open Quantum Materials Database"}, "ground_state": {"method": "r²SCAN+U", "program": "dft", "energy_above_hull_meV_per_atom": 146, "magnetic_order": "antiferromagnetic"}, "notes_on_the_results": {"notes": ["They are fitted to E = −Σ J e·e over pairs of unit vectors, so a positive J favours parallel spins. There are 8 couplings, out to 6.1 Å, which take in those of longer bonds. Of the couplings, 1 is too small to tell from none, and taken as none. The fit has no separate term for one bond within that reach, at 5.83 Å, so its coupling is either missing or taken in by others. The model lacks a coupling between spins two steps apart along a row of neighbours, at 7.1 Å, which no order in a merely doubled cell can show. The fit misses the energies by 0.01 meV per spin, where those energies span 21 meV per spin.", "All of one atom's couplings add up to: Gd +2.64, Ni +20.1 meV. In such a sum each counts as positive where it favours this order. In the model, parallel spins lie 21 meV per spin above this order, with the structure held.", "Cooled in UppASD, the model ends in a spiral or canted state, 1.6 meV per spin below this order. That gain is 22.1% of the cooled state's energy. In that state the Gd–Ni pairs at 3.01 Å that are parallel in this order have a mean cosine of −0.38, and the Gd–Ni pairs at 3.01 Å that are opposed in this order have a mean cosine of −0.38.", "In a classical Monte Carlo (UppASD) the cooled state orders at 10 K, against 78 K in mean field. Since that state isn't the collinear order that was calculated, neither of its temperatures is given as a value. In one direction its order has next to no stiffness, since its layers or chains are hardly coupled or since couplings cancel, and a lone layer or chain of such spins never quite orders. So the Monte Carlo's figure is only an estimate: the temperature at which the order spreads across the finite sample that was simulated, or across one of its layers. Whether and where the real crystal orders would depend on its anisotropy and on quantum fluctuations, which are left out.", "With the same couplings, quantum spins that all had one S would have mean-field and Curie–Weiss temperatures (S + 1)/S times as large as these classical ones. But the model's moments differ in size, and if the real spins do too, no such factor holds.", "The remaining notes are on the crystal's structure and ground state.", "In rougher runs, whose k-points may differ, another magnetic order lies only 1.1 meV per Gd or Ni atom above the one that is given, and has a gap in r²SCAN+U that is about 0.6 eV narrower."]}, "run_times": {"this_property": ["r²SCAN+U single point, 12 runs (spin-polarised): from 37 s to 90 s (both of those: 24 atoms, 24 k-points) on 4 vCPUs (Intel Xeon), summing to 12 min.", "r²SCAN+U single point, 2 runs (24 atoms, 24 k-points, spin-polarised): 17 to 25 s each on 16 vCPUs (Intel Xeon).", "UppASD, classical Heisenberg Monte Carlo temperature scan with the model's ground state (8 spins and 48 couplings per cell, supercells of some thousands of spins): 52 s on 16 vCPUs (AMD EPYC).", "Together these used 72 vCPU-minutes."]}}